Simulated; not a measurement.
{"formula": "La9In2Ga", "space_group": "P4/mmm", "property": "Bader charges", "method": {"name": "r²SCAN, with Bader's analysis of the density", "program": "our DFT code", "known_error": "In our tests on over 100 crystals, our DFT code's and VASP's mean charges of an element differed by 0.01 e in the median, and by about 0.3 e at most, in perchlorates, where our DFT code's match a calculation with all the electrons."}, "notes": ["Sites are numbered by element in the order of the structure's list, and are given only where an element's atoms differ by 0.05 e or more.", "A Bader charge is not an oxidation state: in a salt it's usually smaller, and in an alloy it also counts how the atoms share the space.", "Our own script averages the atoms' charges, and gives any maximum of the density on a bond between two like atoms of a non-metal or metalloid to those atoms.", "Electrons between the atoms, as in an electride, count as an atom's unless the density has a maximum there."], "caution": "The crystal's structure or ground state is in some doubt; see the notes after the results.", "structure": {"cell": {"a": 5.032, "c": 15.101}, "sites": [["La", "1a", 0, 0, 0], ["La", "2e", 0, 0.5, 0.5], ["La", "2g", 0, 0, 0.329], ["La", "4i", 0, 0.5, 0.1602], ["In", "2h", 0.5, 0.5, 0.3308], ["Ga", "1c", 0.5, 0.5, 0]], "relaxed_in": "r²SCAN", "starting_structure": "a calculated one from the Alexandria database"}, "values": {"mean_charges_e": {"La": 0.57, "In": -1.72, "Ga": -1.68}, "charges_of_unlike_sites_e": {"La1": 0.48, "La2": 0.57, "La3": 0.61, "La4": 0.57}, "mean_basin_volumes_Å3": {"La": 29.6, "In": 40.5, "Ga": 35.5}}, "ground_state": {"method": "r²SCAN", "program": "our DFT code", "energy_above_hull_meV_per_atom": 30, "magnetic_order": "ferromagnetic", "kind_of_order_is_decided_in_this_method": false}, "notes_on_the_results": {"notes": ["The remaining notes are on the crystal's structure and ground state.", "The magnetic order is undecided, since the lowest states are too close to rank with confidence. DFT often gives a metal weak moments that the real one lacks, so this one's may not be real."]}, "run_times": {"this_property": ["Our DFT code, r²SCAN single point with Bader charges (12 atoms, 256 k-points, spin-polarised): 35 s on 16 vCPUs (AMD EPYC)."]}}